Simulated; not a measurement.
{"material": "Pa-3 CuS₂(100) on Pnma SrRuO₃(010)", "family": "joints between two conductors", "design": {"substrate": "SrRuO3", "film": "CuS2", "fit": 1}, "method": "One abrupt interface between two stoichiometric slabs in vacuum, at 0 K, with the film strained to the substrate. Indices are on the axes of each space group's standard setting. Each crystal was relaxed beforehand in r²SCAN+rVV10 in VASP. The learned potential PET-MAD ranked its faces and endings, and with D3 chose the arrangement, and but for magnetic metals and some other magnets set the film's thinning and inner displacements and each slab's far face, which DFT holds as they are. r²SCAN+rVV10 in our DFT code (PAW, 480 eV, dipole correction) relaxed up to 6 Å on each side of the interface, and the same atoms of each slab alone, for up to three pairs of endings. The values are those of the pair with the highest work of separation less the cost of its two cuts, which is the potential's less what the bare slabs gain in DFT.", "check_against_measurements": {"summary": "The works were compared with published values for 30 pairs. The 6 pairs of solid elements, whose values rest on estimated surface energies, were 0.27 J/m² off (root mean square), but the 24 of a metal on a carbide, nitride or boride, mostly measured as liquid drops and then raised by 28% (the median by which the solid metals' calculated surface energies exceed their liquids' measured surface tensions), were 1.3 J/m² too high on average, and their differences hardly beat predicting none (1.15 against 1.26 J/m²). The work functions of 41 faces, nearly all of elements, were 0.31 eV off, and 0.11 eV too low on average. Works between other compounds, and the distance, are unchecked. About a fifth of the library was added after this comparison: most of its magnets, ordered alloys and semimetals, every crystal of over 24 atoms, and those with Pr, Nd or a noble gas.", "properties": {"work of separation": {"bar": "missed, with an error in a change of 1.18 J/m², against a bar of 0.45 and 1.44 for predicting no change", "least_change_taken_as_resolved": "1.45 J/m²"}, "contact potential": {"bar": "missed, with an error in a change of 0.41 eV, against a bar of 0.30 and 0.82 for predicting no change", "least_change_taken_as_resolved": "0.45 eV"}}}, "warnings": ["Nothing tests how far the two crystals would react in time, or whether this interface could be grown. Other faces, endings or oxygen contents can give very different values."], "substrate": {"formula": "SrRuO3", "space_group": "Pnma", "lattice_lengths_A": [5.531, 7.848, 5.568], "face": "(010)", "cells_in_the_ending": 1, "outer_planes_before_relaxing": "Ru₂O₂, O₂ at 0.5 Å, Sr₂O₂ at 2.2 Å", "on_the_relaxed_bare_face": "each element's outermost atom lies at a depth of 0.0 Å for O, 0.3 Å for Ru and 2.1 Å for Sr", "bare_work_function_eV": 4.78}, "film": {"formula": "CuS2", "space_group": "Pa-3", "lattice_lengths_A": [5.761, 5.761, 5.761], "face": "(100)", "cells_in_the_ending": 1, "outer_planes_before_relaxing": "S₂, Cu₂ at 0.6 Å, S₂ at 1.2 Å, S₂ at 2.9 Å", "on_the_relaxed_bare_face": "each element's outermost atom lies at a depth of 0.0 Å for S and 0.8 Å for Cu", "note": "The lattice lengths are the unstrained crystal's, and the bare levels the strained film's.", "bare_work_function_eV": 5.18}, "fit": "1 cell of CuS₂(100) on 1 of SrRuO₃(010), with [001] along [100], in 30.8 Å² and 54 atoms; the film is strained by −3.3% and −4.0% in the plane and +5.6% along its normal", "values": {"work_of_separation_J_per_m2": 1.76, "shortest_distance_across_A": 2.26, "contact_potential_eV": 0.4}, "standard_errors": {}, "definitions": {"work_of_separation_J_per_m2": "The energy to part the interface into two relaxed slabs, with the film still strained.", "shortest_distance_across_A": "The shortest distance between an atom of the substrate and one of the film.", "contact_potential_eV": "The film's work function less the substrate's, on the bare faces that join."}, "search": ["the learned potential PET-MAD, with D3's dispersion, relaxed 32 placings of 2 pairs of endings, and has a work of separation of 1.65 J/m² for this one", "SrRuO₃ ends, before relaxing and in one cell of its face, in Ru₂O₂, O₂ at 0.5 Å, Sr₂O₂ at 2.2 Å", "CuS₂ ends, before relaxing and in one cell of its face, in S₂, Cu₂ at 0.6 Å, S₂ at 1.2 Å, S₂ at 2.9 Å", "in the search, ferromagnetic SrRuO₃ kept its bulk's structure throughout"], "other_endings": ["in the same DFT with SrRuO₃ ending in Sr₂O₂, Ru₂O₂ at 1.8 Å, O₂ at 2.2 Å, which ranks 0.75 J/m² behind: contact potential +3.10 eV and work of separation 0.95 J/m², with a bare work function of 2.08 eV for SrRuO₃ and S–Sr nearest across (its joined cell's furthest atom, of S, moved 1.07 Å)"], "bonding": "shortest distance across 2.26 Å (S–Ru, the film's atom first); contacts within 1.17 times their covalent radii and 0.7 Å of both atoms' shortest: S–Ru 6.5 per nm² at 2.26 Å", "structure": {"cell_A": [[5.532, 0.0, 0.0], [0.0, 5.568, 0.0], [0.0, 0.0, 35.84]], "symbols": "Sr Sr O O O O Ru Ru O O Sr Sr O O O O Ru Ru O O Sr Sr O O O O Ru Ru O O S S Cu Cu S S S S Cu Cu S S S S Cu Cu S S S S Cu Cu S S", "substrate_atoms": 30, "positions_from_the_learned_potential_A": [[5.41, 2.77, 6.72], [2.64, 0.02, 6.72], [2.79, 3.09, 6.72], [0.02, 5.26, 6.72], [3.99, 1.23, 8.46], [1.22, 1.55, 8.46], [0.0, 0.0, 8.68], [2.77, 2.78, 8.68], [1.54, 4.34, 8.91], [4.31, 4.01, 8.91], [0.12, 2.8, 10.65], [2.89, 5.55, 10.65], [2.75, 2.48, 10.65], [5.51, 0.31, 10.65], [4.31, 4.01, 12.38], [1.54, 4.34, 12.38], [2.77, 2.78, 12.61], [0.0, 0.0, 12.61], [1.22, 1.55, 12.83], [3.99, 1.23, 12.83], [5.41, 2.77, 14.57], [2.64, 0.02, 14.57], [2.79, 3.09, 14.57], [0.02, 5.26, 14.57], [3.99, 1.23, 16.31], [1.22, 1.55, 16.31], [0.0, 0.0, 16.53], [2.77, 2.78, 16.53], [1.54, 4.34, 16.76], [4.31, 4.01, 16.76], [2.88, 4.99, 29.11], [0.11, 3.36, 29.12], [2.24, 2.87, 28.31], [5.0, 5.48, 28.31], [1.66, 0.59, 27.99], [4.43, 2.19, 27.99], [4.39, 4.98, 26.03], [1.63, 3.37, 26.03], [4.98, 2.77, 25.5], [2.21, 0.02, 25.49], [0.04, 0.58, 24.87], [2.81, 2.21, 24.88], [2.81, 4.99, 23.03], [0.04, 3.36, 23.03], [2.22, 2.78, 22.47], [4.99, 5.57, 22.47], [1.63, 0.59, 21.87], [4.4, 2.19, 21.87], [4.35, 4.97, 19.93], [1.58, 3.38, 19.92], [4.96, 2.76, 19.5], [2.19, 0.02, 19.5], [0.07, 0.56, 18.8], [2.83, 2.22, 18.8]], "relaxed_positions_A": [[5.41, 2.77, 6.72], [2.64, 0.02, 6.72], [2.79, 3.09, 6.72], [0.02, 5.26, 6.72], [3.99, 1.23, 8.46], [1.22, 1.55, 8.46], [0.0, 0.0, 8.68], [2.77, 2.78, 8.68], [1.54, 4.34, 8.91], [4.31, 4.01, 8.91], [0.12, 2.8, 10.65], [2.89, 5.55, 10.65], [2.75, 2.48, 10.65], [5.51, 0.31, 10.65], [4.31, 4.01, 12.34], [1.54, 4.34, 12.35], [2.77, 2.78, 12.61], [0.0, 0.0, 12.61], [1.19, 1.58, 12.8], [3.95, 1.2, 12.8], [5.46, 2.79, 14.67], [2.7, -0.0, 14.67], [2.77, 3.08, 14.5], [0.01, 5.27, 14.5], [4.11, 1.35, 16.22], [1.35, 1.44, 16.22], [-0.02, 0.01, 16.59], [2.75, 2.78, 16.59], [1.39, 4.22, 16.65], [4.15, 4.13, 16.65], [2.88, 4.99, 29.14], [0.12, 3.36, 29.14], [2.24, 2.87, 28.34], [5.0, 5.48, 28.34], [1.66, 0.59, 28.02], [4.43, 2.19, 28.02], [4.4, 4.98, 26.06], [1.63, 3.37, 26.06], [4.98, 2.76, 25.53], [2.21, 0.02, 25.52], [0.04, 0.58, 24.9], [2.81, 2.2, 24.9], [2.8, 4.98, 23.03], [0.04, 3.37, 23.03], [2.21, 2.8, 22.44], [4.98, 5.55, 22.43], [1.63, 0.6, 21.87], [4.39, 2.18, 21.87], [4.35, 4.95, 19.91], [1.58, 3.4, 19.91], [4.95, 2.72, 19.56], [2.19, 0.06, 19.56], [0.08, 0.56, 18.79], [2.84, 2.22, 18.79]], "largest_force_eV_per_A": 0.059}, "run_times": ["structure search with the learned potential PET-MAD and D3 (54 atoms): 87 s on 16 vCPUs (AMD EPYC).", "r²SCAN+rVV10 relaxation of a slab in our DFT code, 5 runs (24 to 54 atoms): 34 to 760 s each on 16 vCPUs (AMD EPYC, Intel Xeon).", "r²SCAN+rVV10 single point of a slab in our DFT code, 5 runs (24 to 54 atoms): 20 to 290 s each on 16 vCPUs (Intel Xeon)."]}